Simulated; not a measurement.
{"formula": "Na3FeS3", "space_group": "P2_1/c", "property": "orbital make-up of the electronic states", "method": {"name": "r²SCAN, with Löwdin's projections of the states", "program": "our DFT code", "known_error": "In our tests on 61 crystals, our DFT code and VASP agreed within 0.05 eV on a centre and 1 point on a share nine times in ten, but another choice of orbitals often changes a share by 10 to 60% of itself, and typically moves a centre by 0.1 eV, or by 0.3 for an early metal's d and 0.7 for a metal's p."}, "notes": ["Our DFT code projects the states on free atoms' orbitals, made orthogonal by Löwdin's method, and our own script averages over energy, so counts and shares are approximate.", "A shell's centre is the mean energy of the middle 80% of its filled states, over all its element's atoms, and its marks are the means around their 10% and 90% points. Its count includes its share of the bonds, so a formally empty shell has one too.", "Energies are from the valence-band top, and states are counted down to −12 eV, or −17 for S 3p. A shell may have gaps between its marks, so its centre is a mean and needn't be a level. Weight in a distant band can pull a mark far out, and the centre too.", "The shares of the highest filled and the lowest empty state are means over any states that are degenerate with them. Those within 0.3 eV can differ, since a flatter band nearby can outweigh that state.", "The rest of the states lies in shells that aren't named, such as most elements' outer s, or in no orbital, as between the atoms. Most metals' empty p shells aren't projected on, so their neighbours' counts and shares take in part of that weight.", "The remaining notes are on the crystal's structure and ground state.", "r²SCAN can choose the wrong magnetic order, or give one to a crystal that really has none."], "caution": "The crystal's structure or ground state is in some doubt; see the notes after the results.", "values": {"filled_shells": {"Fe 3d": {"electrons_per_atom": 6.3, "centre_eV": -3.63, "lower_mark_eV": -4.7, "upper_mark_eV": -1.0}, "S 3p": {"electrons_per_atom": 5.1, "centre_eV": -1.87, "lower_mark_eV": -3.9, "upper_mark_eV": -0.5}}, "shares_within_0.3_eV_of_the_valence_band_top_percent": {"S 3p": 81, "Fe 3d": 16, "the rest": 3}, "shares_within_0.3_eV_of_the_conduction_band_bottom_percent": {"Fe 3d": 76, "S 3p": 19, "the rest": 5}, "shares_of_the_highest_filled_state_percent": {"S 3p": 80, "Fe 3d": 18, "the rest": 3}, "shares_of_the_lowest_empty_state_percent": {"Fe 3d": 78, "S 3p": 16, "the rest": 6}}, "structure": {"cell": {"a": 7.116, "b": 6.855, "c": 14.441, "beta": 119.91}, "sites": [["Na", "4e", 0.0563, 0.018, 0.2829], ["Na", "4e", 0.2732, 0.5127, 0.614], ["Na", "4e", 0.3061, 0.0129, 0.596], ["Fe", "4e", 0.3445, 0.6315, 0.4227], ["S", "4e", 0.0544, 0.7486, 0.4263], ["S", "4e", 0.3455, 0.7296, 0.2748], ["S", "4e", 0.3438, 0.2015, 0.9271]], "relaxed_in": "r²SCAN", "starting_structure": "a calculated one from the Materials Project"}, "ground_state": {"method": "r²SCAN", "program": "our DFT code", "energy_above_hull_meV_per_atom": 0, "magnetic_order": "antiferromagnetic"}, "notes_on_the_results": {"notes": ["The remaining notes are on the crystal's structure and ground state.", "Without a U, the gap in r²SCAN of a compound with moments on an open d shell can be several times too narrow."]}, "run_times": {"this_property": ["Our DFT code, r²SCAN single point with density of states (28 atoms, 48 k-points, 320-point k-mesh for the density of states, spin-polarised): 6.6 min on 16 vCPUs (AMD EPYC)."]}}